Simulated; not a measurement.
{"formula": "TiMnFe2", "space_group": "P4/mmm", "property": "relaxed structure and formation energy", "method": {"name": "r²SCAN", "program": "dft", "known_error": "On magnetic metals in our tests, it missed measured formation enthalpies by 0.08 eV per atom and volumes by 2% on average. Its competing phases and elements may have used any of our builds. Put on one zero, their energies agreed within 0.13 meV per atom in nine of ten, but about one magnetic run in fifty ended in another state."}, "notes": ["A learned potential took the relaxation's first steps, and DFT finished it. No distortion of lower symmetry was looked for, except any that an order of spins or orbitals brings, so the crystal may be unstable against one.", "The hull is built from a list of measured and predicted phases of these elements, in the same method. Most of those were relaxed by a learned potential and then loosely by DFT, which in a few left the potential's cell as it was.", "In our tests the cohesive energies of 22 transition metals missed by 0.4 eV per atom on average, and a compound carries its elements' errors in proportion.", "The states at the Fermi level are averaged over about 0.1 eV.", "The formation energy is relative to ω-Ti (lower in r²SCAN than its usual form), antiferromagnetic δ-Mn (lower in r²SCAN than its usual form) and ferromagnetic bcc Fe.", "r²SCAN puts the magnetic metals Cr, Fe and Co too low in energy beside many of their compounds, so one that has been made can seem unstable, most of all where that element is among its competing phases. In our tests, the formation energies of CoSb, Co₂P, Zr₂Co, HfCo₂, FeGe, FeSi and Cr₃Si lay about 0.1 to 0.2 eV per atom above measured ones, but those of Pt's alloys with Cr or Fe (CrPt₃, FePt, FePt₃ and Fe₃Pt) lay about as far below.", "r²SCAN can give a metal moments that are too large, or that the real one lacks, and can choose the wrong order."], "structure": {"cell": {"a": 3.98, "c": 3.33}, "sites": [["Ti", "1a", 0, 0, 0], ["Mn", "1c", 0.5, 0.5, 0], ["Fe", "2e", 0, 0.5, 0.5]], "relaxed_in": "r²SCAN", "before_relaxation": {"source": "a calculated one from the Alexandria database", "space_group": "P4/mmm", "cell": {"a": 4.052, "c": 2.931}, "sites": [["Ti", "1a", 0, 0, 0], ["Mn", "1c", 0.5, 0.5, 0], ["Fe", "2e", 0, 0.5, 0.5]]}}, "values": {"formation_energy_eV_per_atom": -0.04, "energy_above_hull_meV_per_atom": 124, "cohesive_energy_eV_per_atom": 4.35, "band_gap_eV": 0.0, "states_at_fermi_level_per_eV_per_atom": 0.92, "unenhanced_sommerfeld_coefficient_mJ_per_K2_per_mol_of_atoms": 2.17, "density_g_per_cm3": 6.75, "volume_Å3_per_atom": 13.19, "magnetic_order": "ferrimagnetic", "kind_of_order_is_decided_in_this_method": true, "net_moment_μB_per_formula_unit": 6.66, "dimensions_of_bonding": 3, "is_polar": false, "nearest_neighbours_Å": {"Mn–Fe": 2.59, "Ti–Fe": 2.59}, "neighbours": {"Ti": "8 Fe at 2.59 Å, 4 Mn at 2.81 Å and 2 Ti at 3.33 Å", "Mn": "8 Fe at 2.59 Å and 4 Ti at 2.81 Å [cuboctahedron]", "Fe": "4 Ti at 2.59 Å, 4 Mn at 2.59 Å and 4 Fe at 2.81 Å [cuboctahedron]"}, "shortest_distances_of_other_pairs_Å": {"Mn–Mn": 3.33}, "lowest_mixture_of_other_formulas": [{"formula": "TiFe2", "space_group": "Fd-3m", "share_of_atoms": 0.75, "formation_energy_eV_per_atom": -0.218, "structure_is_by_analogy": true}, {"formula": "Mn", "share_of_atoms": 0.25}], "energy_above_that_mixture_meV_per_atom": 124}, "notes_on_the_results": {"notes": ["The TiFe₂ in the mixture lies 7 meV per atom below a measured form, which is in space group P6_3/mmc (COD 1539904).", "Another structure of this formula, one built by analogy with a form of TiMnCo₂, in space group Fm-3m, lies 14 meV per atom above the crystal."]}, "run_times": {"relaxation_and_ground_state": ["The learned potential PET-OMat, first guess at the structure, which DFT may not use (4 atoms): 7 s on 4 vCPUs (Intel Xeon).", "r²SCAN single point, 5 runs (4 atoms, spin-polarised): from 11 s (180 k-points) to 37 s (1,024 k-points, light settings) on 4 vCPUs (Intel Xeon), summing to 2.3 min.", "r²SCAN relaxation, 2 runs (4 atoms, spin-polarised): 20 s (686 k-points, 5 steps) and 37 s (784 k-points, 10 steps) on 4 vCPUs (Intel Xeon).", "r²SCAN relaxation, 6 runs (spin-polarised): from 11 s (8 atoms, 448 k-points, 4 steps) to 38 s (8 atoms, 360 k-points, 9 steps) on 16 vCPUs, summing to 2.5 min.", "r²SCAN single point, 14 runs (spin-polarised, light settings): from 10 s (4 atoms, 784 k-points) to 32 s (8 atoms, 400 k-points) on 4 vCPUs (Intel Xeon), summing to 4.2 min.", "r²SCAN single point, 5 runs (spin-polarised): from 8 s (8 atoms, 432 k-points, light settings) to 51 s (16 atoms, 256 k-points, light settings) on 16 vCPUs, summing to 1.9 min.", "r²SCAN single point with band energies (4 atoms, 3,920 k-points, bands at 356 k-points, spin-polarised): 22 s on 16 vCPUs (Intel Xeon).", "Together these used 1.8 vCPU-hours."]}}